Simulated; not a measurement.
{"film": "amorphous In–Ga–Zn oxide (In:Ga:Zn = 1:3:6)", "defect": "one added H", "method": "Plane-wave PAW DFT in VASP 6.6.1, with the potentials In_d, Ga_d_GW, Zn, O and H, at 450 eV, in a periodic amorphous cell of about 72 metal atoms, made self-consistent at the one k-point (¼, ¼, ¼). Each run begins with a rough one in PBEsol, which in a charged cell gives a BRMIX warning, as it starts from neutral atoms. Every run is a single point at a structure that r²SCAN relaxed in our DFT code, in a cell that a learned potential had quenched. A defect's structure is a minimum from a search about one site. It needn't be the lowest there, nor its charge the stable one. The cell has one defect for about 100 O, and a uniform background cancels any charge. Its O are matched to the perfect film's by the least movement, which also names any vacant site, and a distance from the defect is from the nearest of that site and its H. r²SCAN and LAK are meta-GGAs, and HSE06 is a screened hybrid. A quadrupole coupling, as NMR sees it, is C_Q = eQV_zz/h, where V_zz is the largest principal value in size of the electric field gradient at the nucleus, with the atoms at rest and no spin. η is that tensor's asymmetry, from 0 to 1, and near 1 the sign of C_Q means little. Q is 2.85783 for ²H, −25.58 for ¹⁷O, 772 for ¹¹⁵In, 107 for ⁷¹Ga and 122 for ⁶⁷Zn, in mb (Pyykkö, Mol. Phys. 116, 1328, 2018), the last good to 8%. The cores are frozen, so their polarisation is left out. The atoms described are any H, any hydroxyl's O, the nearest metal to any H on metal and, where electrons are trapped, the nearby metal or pair of metals whose spheres gain most s electrons in r²SCAN. Beside an H, those must also match the metals that hold the electrons in our DFT code. If that leaves no O or no metal, the most changed one is added, which is that within 4 Å whose 1s level the defect moves most, up or down. In, Ga and Zn count as bonded to O within 2.65, 2.35 and 2.5 Å, and to H within 2.45, 2.2 and 2.25, and H to O within 1.3.", "film's_making": "The film is modelled by 8 cubic, periodic and stoichiometric cells of 154 atoms, with no surface and no hydrogen of their own. A learned potential cooled each from a melt, at 10 K/ps from 1,900 to 700 K, at no pressure. r²SCAN relaxed the cells to zero pressure, though a cube keeps a shear stress of about 1 GPa, and aged them: it put a vacancy (neutral, and +2) or a proton at each O, or a hydride beside each metal atom, relaxed, undid that and relaxed again, and kept any form that was over 0.04 eV lower with no O–O or metal–metal bond. A wider search can still find lower ones. A sputtered or ALD film isn't made so, and its structure may differ.", "known_errors": "Against PySCF's r²SCAN with all electrons in 11 small molecules, the gradients at In, Ga and Zn were on average 10 to 12% too small with the usual potentials, and 2 to 4% with semicore ones, which free the next s and p shells. With either they were about 4% too small at O, and 3% too large at H. In four cells of amorphous InGaZnO₄, semicore potentials raised In's by 10%, Ga's by 9% and Zn's by 4%. No value here is corrected for that. In five defects' cells with the usual potentials, a cutoff of 600 eV or four k-points moved an element's in r²SCAN by under 1% on average. No larger cell was tried, and no second code has repeated a film.", "lab_check": "Against seven measured couplings of Zn, Ga and O in crystalline oxides and hydroxides, r²SCAN's median miss was 20%, which misses our bar of 15%, LAK's 20% and HSE06's 18%. r²SCAN's were 20 to 26% too small at three Ga, 43% at the one Zn, and up to 17% too large at three O. With semicore potentials, which we tried afterwards, its median miss was 18%. We found none at In or H, or in a film.", "series": "Quadrupole couplings: added H atoms in amorphous In–Ga–Zn oxide (In:Ga:Zn = 1:3:6)", "cell": {"name": "cell 3, site 132", "atoms_with_no_defect": "In7 Ga21 Zn42 O84", "side_Å": 12.53, "film's_density_g/cm³": 5.44}, "charge": "+1", "hydrogen_is": "a hydroxyl", "atoms_within_4_Å_of_the_defect_or_described_below,_by_their_numbers_in_this_cell,_xyz_in_Å": "H 154: 0.00 0.00 0.00; O 94: -0.84 0.48 0.06; O 75: 1.86 -1.20 -0.42; Zn 69: -2.08 -0.51 1.23; Zn 49: 1.88 0.35 -1.63; In 5: -0.88 2.30 -1.05; O 92: 0.27 1.25 -2.59; O 74: 0.54 -2.02 2.02; Ga 26: 2.18 -1.44 1.35; Zn 59: -1.34 -2.35 -1.28; O 144: 2.31 1.90 -0.56; Zn 35: 0.32 -0.21 3.06; O 124: 2.11 0.19 2.26; O 78: -2.55 -2.06 0.16; O 99: -1.63 -0.29 3.05; O 132: -2.03 -1.02 -2.67; O 115: -0.36 3.49 0.60; Zn 37: 2.84 1.79 1.32; Ga 10: -0.99 0.20 -3.51; O 108: 0.12 -3.12 -2.23; O 142: 2.27 -0.92 -3.06", "about_this_form": ["This form is a minimum in r²SCAN, but not in HSE06. Relaxing it in HSE06 in our DFT code led to another structure, with a move of 0.8 Å. All values here, HSE06's included, are at r²SCAN's structure."], "nuclei": [{"nucleus": "²H of atom 154", "is": "a hydroxyl's H", "neighbours_(and_how_many_O_each_metal_has)": "nearest O at 0.970 and 2.25 Å; its O has Zn at 1.97 Å (4 O), In at 2.14 Å (5 O)", "C_Q_MHz": {"r²SCAN": 0.286, "LAK": 0.287, "HSE06": 0.287}, "η": {"r²SCAN": 0.09, "LAK": 0.09, "HSE06": 0.09}}, {"nucleus": "¹⁷O of atom 94", "is": "a hydroxyl's O", "neighbours_(and_how_many_O_each_metal_has)": "Zn at 1.97 Å (4 O), In at 2.14 Å (5 O); H at 0.970 Å", "from_the_defect_Å": 0.97, "in_the_perfect_film": "Zn at 1.97 Å (4 O), Zn at 2.08 Å (4 O), In at 2.11 Å (5 O)", "moved_from_there_Å": 0.55, "in_the_perfect_film_in_r²SCAN": {"C_Q_MHz": 4.57, "η": 0.63}, "C_Q_MHz": {"r²SCAN": 7.36, "LAK": -7.16, "HSE06": 7.55}, "η": {"r²SCAN": 0.89, "LAK": 0.98, "HSE06": 0.86}}, {"nucleus": "⁶⁷Zn of atom 59", "is": "the most changed metal within 4 Å", "neighbours": "O at 1.90, 1.90, 2.04 and 2.19 Å; nearest metal Ga at 2.82 Å", "from_the_defect_Å": 2.99, "in_the_perfect_film": "O at 1.98, 1.99, 2.01 and 2.08 Å; nearest metal Zn at 2.79 Å", "moved_from_there_Å": 0.7, "in_the_perfect_film_in_r²SCAN": {"C_Q_MHz": -18.1, "η": 0.55}, "C_Q_MHz": {"r²SCAN": -34.0, "LAK": -34.2, "HSE06": -36.1}, "η": {"r²SCAN": 0.65, "LAK": 0.67, "HSE06": 0.62}}], "other_atoms_within_4_Å": {"columns": "the atom (and its neighbours), its distance from the defect in Å, C_Q in MHz in the perfect film in r²SCAN, the same here in r²SCAN, LAK and HSE06, and η here in r²SCAN", "rows": ["O 75 (InGaZn) 2.25 4.39 3.97 3.53 4.22 0.25", "Zn 69 (4 O) 2.47 33.1 -26.1 -26.4 -26.9 0.97", "Zn 49 (4 O) 2.51 27.7 30.6 31.2 31.2 0.62", "In 5 (5 O) 2.68 -164 165 161 170 0.03", "O 92 (InGaZn2) 2.89 2.81 2.89 2.78 3.03 0.50", "O 74 (Ga2Zn) 2.91 -4.82 -4.70 -4.36 -4.93 0.81", "Ga 26 (4 O) 2.95 11.6 11.7 11.7 12.2 0.50", "O 144 (GaZn2) 3.04 4.20 4.14 3.75 4.31 0.02", "Zn 35 (4 O) 3.08 33.2 34.0 34.7 34.4 0.60", "O 124 (GaZn2, was GaZn3) 3.10 3.50 3.74 3.57 3.86 0.17", "O 78 (Zn4) 3.28 -2.80 -2.44 -2.37 -2.49 0.44", "O 99 (Zn4, was Zn3) 3.47 2.93 2.28 2.18 2.34 0.42", "O 132 (Ga2Zn) 3.50 5.51 5.54 5.20 5.72 0.78", "O 115 (InGaZn) 3.56 5.68 5.56 5.15 5.79 0.67", "Zn 37 (4 O) 3.61 19.3 18.0 18.3 18.4 0.72", "Ga 10 (4 O) 3.65 19.4 17.0 16.9 17.4 0.23", "O 108 (InZn3, was Zn4) 3.84 2.51 2.28 2.23 2.33 0.78", "O 142 (InZn3) 3.92 1.79 2.61 2.47 2.74 0.67"]}, "run_times": ["r²SCAN ground state, with core levels and field gradients, in VASP, 2 runs (154 to 155 atoms): 355 to 477 s each on 16 vCPUs (AMD EPYC, Intel Xeon).", "LAK ground state, with core levels and field gradients, in VASP (155 atoms): 708 s on 16 vCPUs (Intel Xeon).", "HSE06 ground state, with core levels and field gradients, in VASP (155 atoms): 2,856 s on 16 vCPUs (Intel Xeon)."]}